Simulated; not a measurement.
{"formula": "CuNi(SO4)2", "space_group": "P2_1/c", "property": "effective masses", "method": {"name": "r²SCAN+U without spin–orbit coupling or phonons, as the bare bands' conductivity masses, averaged over each edge's carriers at 300 K", "program": "The DFT code and BoltzTraP2 26.3.1"}, "notes": ["A carrier's mass is the harmonic mean over directions.", "The distance to the next band is the least at one k-point, among the states within 0.1 eV of the edge.", "The moments are held in their order, which a real crystal may have lost at 300 K. Another order, even of nearly the same energy, can halve or double a heavy mass.", "Values are capped at 50 mₑ. A heavier mass is only rough, and the interpolation's noise can make it far too light.", "These masses can depend strongly on the U, and with the same U two codes differed by a quarter in one of our tests. Real carriers in such a crystal may hop as small polarons, which are left out.", "Coordinates of k are in the reciprocal axes of the conventional cell.", "The remaining notes are on the crystal's structure and ground state.", "r²SCAN+U can choose the wrong magnetic order, or give one to a crystal that really has none."], "caution": "Some of these results are doubtful; see the notes after them.", "structure": {"cell": {"a": 4.83, "b": 8.42, "c": 7.864, "beta": 122.19}, "sites": [["Cu", "2a", 0, 0, 0], ["Ni", "2d", 0.5, 0, 0.5], ["S", "4e", 0.19, 0.1821, 0.7264], ["O", "4e", 0.1233, 0.6378, 0.9514], ["O", "4e", 0.1892, 0.1379, 0.2443], ["O", "4e", 0.2421, 0.119, 0.9158], ["O", "4e", 0.4665, 0.1333, 0.7095]], "relaxed_in": "r²SCAN+U (U = 2.4 eV on Ni)", "starting_structure": "a guess, made by putting other elements into another crystal's structure, and relaxing or resizing it with learned potentials"}, "values": {"electron_mass_mₑ": 11, "electron_masses_by_direction_mₑ": {"along c": 5.5, "along b": 12, "normal to the bc plane": "over 50"}, "electron_density_of_states_mass_mₑ": 13, "effective_density_of_conduction_states_at_300_K_per_cm3": 1.1e+21, "conduction_bottom_at": "zone-boundary point k = (0, 0.5, 0.5)", "distance_to_the_next_conduction_band_of_its_spin_eV": 2.31, "hole_mass_mₑ": 3.9, "hole_masses_by_direction_mₑ": {"at 5° from a": 1.7, "at 5° from the normal to the ab plane": 7.4, "along b": 23}, "hole_density_of_states_mass_mₑ": 6.3, "effective_density_of_valence_states_at_300_K_per_cm3": 3.9e+20, "valence_top_at": "near k = (0.48, 0.18, −0.39)", "distance_to_the_next_valence_band_of_its_spin_eV": 0.11}, "ground_state": {"method": "r²SCAN+U", "program": "dft", "energy_above_hull_meV_per_atom": 0, "magnetic_order": "antiferromagnetic"}, "notes_on_the_results": {"notes": ["Electrons, whose edge lies at the zone-boundary point k = (0, 0.5, 0.5): 5.46 mₑ along c, 11.8 along b and 98 normal to the bc plane, with a harmonic mean of 10.8. Their density-of-states mass, with all bands and valleys, is 12.6 mₑ. At the edge's own wavevector, the next band of its spin lies 2.41 eV higher. Among the states within 0.1 eV of the edge, that vertical distance falls to about 2.31 eV.", "The valence band comes within 0.02 eV of its top at the zone-boundary point k = (0.5, 0, −0.5) too.", "HSE06 puts the valence top at zone-boundary point k = (0.5, 0.5, −0.5), so the holes' masses may differ from these.", "The gap of these bands, 1.61 eV, is well under HSE06's, 3.88, but HSE06 can overstate the gaps of such compounds, so either may be the nearer.", "The remaining notes are on the crystal's structure and ground state.", "The crystal has moments on Cu, which has no U, and in our tests on such compounds the gap in r²SCAN+U was typically a third of HSE06's."], "on_the_method": {"known_error": "We have no test on magnets or on bands as narrow as its electrons' and holes', whose masses depend strongly on the functional and the U, and whose real carriers often hop as small polarons."}}, "run_times": {"this_property": ["r²SCAN+U single point with band energies, 6 runs (24 atoms, 144 k-points, spin-polarised): from 34 s (bands at 2 k-points) to 80 s (bands at 320 k-points) on 16 vCPUs (AMD EPYC), summing to 6.2 min.", "BoltzTraP2, band interpolation and Boltzmann transport (24 atoms, 10 bands, 562 irreducible k-points): 9 s on 4 vCPUs (Intel Xeon).", "Together these used 1.7 vCPU-hours."]}}